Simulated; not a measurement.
{"formula": "Zn2Si2AsP3", "space_group": "C2", "property": "infrared spectrum", "method": {"name": "r²SCAN, from the harmonic vibrations at Γ and the Born charges", "program": "dft", "known_error": "In our tests of r²SCAN on 200 measured infrared and Raman lines of 41 crystals, half of the frequencies were within 1.6% and nine in ten within 7%, soft ones worst, but no intensity was compared with a measurement."}, "notes": ["By symmetry, the optical modes are 10A + 11B, seen in both Raman and infrared spectra.", "The lines are at their harmonic, transverse frequencies. Stability away from Γ wasn't calculated. Intensities are areas, averaged over directions and for a mole of the formula as it's written. A relative one has the largest as 100. Brackets give the direction of the field that is absorbed. Only the main shares of the kinetic energy are given. A line with no motion named may still stretch bonds.", "The remaining notes are on the crystal's structure and ground state.", "The gap in r²SCAN is typically 20 to 30% too narrow, by our tests."], "caution": "Some of these results are doubtful; see the notes after them.", "values": {"infrared_active_lines": 21, "strongest_line_cm-1": 484, "its_intensity_km_per_mol": 598, "total_intensity_km_per_mol": 2401, "highest_polar_longitudinal_frequency_cm-1": 505, "lines": [{"frequency_cm-1": 100, "symmetry": "B (⊥ b)", "relative_intensity": 0, "raman_active": true, "kinetic_energy": "Zn 66%, P 16%"}, {"frequency_cm-1": 102, "symmetry": "A (∥ b)", "relative_intensity": 0, "raman_active": true, "kinetic_energy": "Zn 68%"}, {"frequency_cm-1": 130, "symmetry": "A (∥ b)", "relative_intensity": 0, "raman_active": true, "kinetic_energy": "Zn 80%"}, {"frequency_cm-1": 138, "symmetry": "B (⊥ b)", "relative_intensity": 0, "raman_active": true, "kinetic_energy": "Zn 45%, As 26%, Si 19%"}, {"frequency_cm-1": 167, "symmetry": "B (⊥ b)", "relative_intensity": 3, "raman_active": true, "kinetic_energy": "Zn 29%, Si 28%, P 25%"}, {"frequency_cm-1": 184, "symmetry": "A (∥ b)", "relative_intensity": 6, "raman_active": true, "kinetic_energy": "Zn 39%, P 30%, Si 29%"}, {"frequency_cm-1": 223, "symmetry": "A (∥ b)", "relative_intensity": 4, "raman_active": true, "kinetic_energy": "As 41%, Zn 35%"}, {"frequency_cm-1": 235, "symmetry": "B (⊥ b)", "relative_intensity": 9, "raman_active": true, "kinetic_energy": "As 65%, Zn 30%"}, {"frequency_cm-1": 250, "symmetry": "B (⊥ b)", "relative_intensity": 8, "raman_active": true, "kinetic_energy": "P 35%, Zn 34%, Si 26%"}, {"frequency_cm-1": 293, "symmetry": "A (∥ b)", "relative_intensity": 2, "raman_active": true, "kinetic_energy": "P 54%, Si 22%"}, {"frequency_cm-1": 316, "symmetry": "B (⊥ b)", "relative_intensity": 2, "raman_active": true, "kinetic_energy": "P 74%"}, {"frequency_cm-1": 319, "symmetry": "A (∥ b)", "relative_intensity": 15, "raman_active": true, "kinetic_energy": "P 81%, Zn 19%"}, {"frequency_cm-1": 331, "symmetry": "A (∥ b)", "relative_intensity": 0, "raman_active": true, "kinetic_energy": "P 70%, Si 20%"}, {"frequency_cm-1": 334, "symmetry": "B (⊥ b)", "relative_intensity": 18, "raman_active": true, "kinetic_energy": "P 80%"}, {"frequency_cm-1": 348, "symmetry": "B (⊥ b)", "relative_intensity": 31, "raman_active": true, "kinetic_energy": "P 74%"}, {"frequency_cm-1": 421, "symmetry": "A (∥ b)", "relative_intensity": 11, "raman_active": true, "kinetic_energy": "Si 73%, P 21%", "motion": "stretches Si–As"}, {"frequency_cm-1": 432, "symmetry": "B (⊥ b)", "relative_intensity": 21, "raman_active": true, "kinetic_energy": "Si 51%, P 44%", "motion": "stretches Si–P and Si–As"}, {"frequency_cm-1": 457, "symmetry": "B (⊥ b)", "relative_intensity": 78, "raman_active": true, "kinetic_energy": "Si 60%, P 39%", "motion": "stretches Si–P"}, {"frequency_cm-1": 457, "symmetry": "A (∥ b)", "relative_intensity": 0, "raman_active": true, "kinetic_energy": "Si 61%, P 39%", "motion": "stretches Si–P"}, {"frequency_cm-1": 477, "symmetry": "A (∥ b)", "relative_intensity": 94, "raman_active": true, "kinetic_energy": "Si 55%, P 44%", "motion": "stretches Si–P"}, {"frequency_cm-1": 484, "symmetry": "B (⊥ b)", "relative_intensity": 100, "raman_active": true, "kinetic_energy": "Si 51%, P 49%", "motion": "stretches Si–P"}]}, "structure": {"cell": {"a": 11.867, "b": 5.424, "c": 5.443, "beta": 116.99}, "sites": [["Zn", "4c", 0.1287, 0, 0.8704], ["Si", "4c", 0.1269, 0.5136, 0.3824], ["As", "2a", 0, 0.2698, 0], ["P", "2b", 0, 0.7427, 0.5], ["P", "4c", 0.2499, 0.7595, 0.268]], "relaxed_in": "r²SCAN", "starting_structure": "a calculated one from the Materials Project"}, "ground_state": {"method": "r²SCAN", "program": "dft", "energy_above_hull_meV_per_atom": 4, "magnetic_order": "none"}, "notes_on_the_results": {"notes": ["The second strongest line, at 477 cm⁻¹, is 94% as strong as the strongest, so a small error could make them change places.", "The Born charges, as means over directions and each element's atoms, are 1.67 for Zn, 2.11 for Si, −1.64 for As and −1.97 for P."]}, "run_times": {"this_property": ["r²SCAN DFPT Γ-point phonons, permittivity and Born charges with their ground state (8 atoms, 128 k-points, 320-point k-mesh for the field's response in a reduced basis): 3.0 min on 16 vCPUs (Intel Xeon)."]}}